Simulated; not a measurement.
{"formula": "PdPt2F9", "space_group": "C2", "property": "Bader charges", "method": {"name": "r²SCAN, with Bader's analysis of the density", "program": "our DFT code", "known_error": "In our tests on over 100 crystals, our DFT code's and VASP's mean charges of an element differed by 0.01 e in the median, and by about 0.3 e at most, in perchlorates, where our DFT code's match a calculation with all the electrons."}, "notes": ["A Bader charge is not an oxidation state: in a salt it's usually smaller, and in an alloy it also counts how the atoms share the space.", "Our own script averages the atoms' charges, and gives any maximum of the density on a bond between two like atoms of a non-metal or metalloid to those atoms.", "The values leave out spin–orbit coupling.", "The remaining notes are on the crystal's structure and ground state.", "r²SCAN can choose the wrong magnetic order, or give one to a crystal that really has none."], "caution": "The crystal's structure or ground state is in some doubt; see the notes after the results.", "values": {"mean_charges_e": {"Pd": 1.14, "Pt": 1.94, "F": -0.56}, "mean_basin_volumes_Å3": {"Pd": 17.7, "Pt": 12.8, "F": 13.4}}, "structure": {"cell": {"a": 8.876, "b": 4.937, "c": 7.529, "beta": 92.91}, "sites": [["Pd", "2a", 0, 0, 0], ["Pt", "4c", 0.1709, 0.465, 0.6525], ["F", "2b", 0, 0.2999, 0.5], ["F", "4c", 0.0334, 0.6393, 0.8066], ["F", "4c", 0.1651, 0.1158, 0.2007], ["F", "4c", 0.1688, 0.7977, 0.4986], ["F", "4c", 0.1701, 0.1524, 0.8052]], "relaxed_in": "r²SCAN", "starting_structure": "a calculated one, made by putting other elements into a structure from the Materials Project or the Crystallography Open Database and relaxing it with the learned potential PET-OMat"}, "ground_state": {"method": "r²SCAN", "program": "our DFT code", "energy_above_hull_meV_per_atom": 79, "magnetic_order": "antiferromagnetic", "kind_of_order_is_decided_in_this_method": false}, "notes_on_the_results": {"notes": ["The remaining notes are on the crystal's structure and ground state.", "The crystal's relaxation began in space group P321 with 12 atoms in the primitive cell, and didn't keep that symmetry.", "The magnetic order is undecided, since the states that were compared may fill their orbitals differently.", "Against the structure on which the magnetic orders were first compared, the lowest one's relaxation strains the crystal by up to 4.7% and shifts atoms by up to 0.24 Å.", "Without a U, the gap in r²SCAN of a compound with moments on an open d shell can be several times too narrow."]}, "run_times": {"this_property": ["Our DFT code, r²SCAN single point with Bader charges (24 atoms, 400 k-points, spin-polarised): 2.4 min on 16 vCPUs (AMD EPYC)."]}}